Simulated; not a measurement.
{"formula": "Y2NiMnO6", "space_group": "P2_1/c", "property": "refractive index and optical absorption", "method": {"name": "r²SCAN+U by independent particles, moved to HSE06's gap, without excitons, local fields, phonons or spin–orbit coupling", "program": "dft", "known_error": "We have no test on magnets, and in our tests on 54 other crystals with direct gaps over 1.2 eV, it missed the refractive index measured below the gap by 3% on average."}, "notes": ["In a magnet one shift for all transitions is crude, and those within an ion's own shell, which colour many such crystals, are missing.", "The onsets share the error of HSE06's gap. In our tests on 44 magnetic insulators of 3d metals, HSE06 missed the measured gap, mostly an edge of absorption, by 0.7 eV on average, and was usually too wide.", "Coordinates of k are in the reciprocal axes of the conventional cell.", "The remaining notes are on the crystal's structure and ground state.", "In our tests on oxides, the gap in r²SCAN with a U missed measured ones by 0.5 eV on average, and was about as often too wide as too narrow.", "r²SCAN+U can choose the wrong magnetic order, or give one to a crystal that really has none."], "caution": "Some of these results are doubtful; see the notes after them.", "values": {"refractive_index_at_long_wavelengths": 2.28, "electronic_permittivity": 5.21, "refractive_index_at_589_nm": 2.41, "refractive_index_at_589_nm_by_polarisation": {"at 17° from c": 2.38, "at 18° from a": 2.41, "along b": 2.44}, "birefringence_at_long_wavelengths": 0.046, "birefringence_at_589_nm": 0.059, "abbe_number": 12, "onset_of_direct_absorption_at_1_per_μm_eV": 3.37, "onset_above_band_gap_eV": 0.31, "onset_of_direct_absorption_at_10_per_μm_eV": 3.43, "direct_absorption_at_589_nm_per_μm": 0, "efficiency_of_an_ideal_solar_cell_0.5_μm_thick_by_direct_absorption_percent": 1.7}, "structure": {"cell": {"a": 5.225, "b": 5.542, "c": 9.105, "beta": 124.6}, "sites": [["Y", "4e", 0.2303, 0.0707, 0.7489], ["Ni", "2a", 0, 0, 0], ["Mn", "2d", 0.5, 0, 0.5], ["O", "4e", 0.1515, 0.1874, 0.4488], ["O", "4e", 0.2614, 0.7084, 0.444], ["O", "4e", 0.3637, 0.0351, 0.2582]], "relaxed_in": "r²SCAN+U (U = 2.4 eV on Ni and 1.7 eV on Mn)", "starting_structure": "a calculated one from the Materials Project"}, "measured": ["The measured optical gap is 1.68 eV, assuming direct allowed transitions, at an unstated temperature, from a Tauc plot of absorption, on a polycrystal with some impurity phases, taken here to be of the form with space group P2_1/c (Nasir et al., arXiv:1808.00170, 2018).", "A measured optical gap includes the effect of vibrations, which usually narrow it, by as much as 1 eV in the widest gaps. The exciton's binding lowers it too, and only some calculations include that. It can lie above a calculated one where the gap is indirect or forbidden, or where it is read from a Tauc plot, which depends on the kind of transition that is assumed."], "ground_state": {"method": "r²SCAN+U", "program": "dft", "energy_above_hull_meV_per_atom": 0, "magnetic_order": "ferromagnetic"}, "notes_on_the_results": {"notes": ["Every transition is moved up by 1.02 eV, which makes the least direct gap 3.37 eV, as in HSE06. The band gap in HSE06 is 3.06 eV, and without phonons nothing is absorbed between the two.", "The transition across r²SCAN+U's least direct gap, at the zone-boundary point k = (0.5, 0.5, −0.5), is forbidden or nearly so: its Kane energy 2|p|²/m is under 0.01 eV. The first transition at that point whose mean Kane energy is 1 eV or more lies 1.77 eV higher. But absorption is strong just above that gap, so the transition across the least direct gap doesn't describe the edge.", "The polarisations' onsets lie close together: their spread, from where one reaches 1 per μm to where all do, is 0.03 eV.", "Up to 10 eV, the mean ε₂, smoothed, has peaks of 6.2 at 3.7 eV, 4.1 at 5.9 eV and 5.5 at 9.4 eV.", "Sunlight (AM1.5G) offers 1.6 mA/cm² above the band gap of 3.06 eV, of which a film 500 nm thick on a mirror, with no reflection at its front, absorbs 0.7. With only the radiative loss of a perfect absorber with that gap, a film's efficiency would be 1.7%. That counts only direct absorption. With so indirect a gap a real film also absorbs with a phonon's help, as silicon does, and could be far more efficient."]}, "run_times": {"this_property": ["HSE06 single point with band energies (20 atoms, 36 k-points, bands at 5 k-points, spin-polarised): 5.9 min on 16 vCPUs (AMD EPYC).", "r²SCAN+U single point with independent-particle optics, 2 runs (20 atoms, 200 k-points, spin-polarised): 84 s (1 k-point for the optics, 67 empty bands) and 11 min (92 empty bands) on 16 vCPUs.", "Together these used 5.0 vCPU-hours."]}}